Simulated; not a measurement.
{"subject": "β-Ga₂O₃ with Bi on 1.67% of the Ga sites (6.3×10²⁰ cm⁻³)", "series": ["Dopants on 1.67% of the Ga sites of β-Ga₂O₃ (6.3×10²⁰ cm⁻³)", "Bi on Ga in β-Ga₂O₃"], "host": {"name": "β-Ga₂O₃", "space_group": "C2/m", "conventional_vectors_ang": {"a": [12.256, 0.0, 0.005], "b": [0.0, 3.04, 0.0], "c": [-1.389, 0.0, 5.641]}, "about": "Its lattice was relaxed beforehand in our DFT code, with r²SCAN.", "conduction_edge_at": "Γ", "valence_edge_at": "a point 0.70 Å⁻¹ from Γ"}, "cell": {"about": "One neutral dopant in a periodic cell with the undoped lattice, so the dopants form an ordered array, all of them substitutional, with no pairs, clusters or compensating defects. It doesn't show whether so much can be dissolved, or how much of it would be active in a real sample. In particular, one neutral dopant can't form a negative DX centre by taking another's electron.", "formula": "Ga59O90Bi", "nearest_dopants_apart_ang": 12.1, "vectors_ang": [[7.517, 7.599, -5.638], [7.517, -7.599, -5.638], [-10.868, 0.0, -5.646]]}, "structure": {"method": "r²SCAN in VASP 6.6.1 (our patched build), on a k-mesh of 3×3×3, through Γ, with our own optimiser. PBEsol first relaxed 12 starts with no symmetry in a cell of 60 atoms: the dopant on each of the 2 distinct sites, and on the best one or two, with its neighbours moved out or in, with a bond broken in either of two ways, and shaken. r²SCAN then relaxed the lowest few there, each with the symmetry that it nearly had, and the best once more with no symmetry and a bond stretched. That search was repeated in a cell of 30 atoms, where free electrons cost more, and its best form, if new, was tried too. The lowest, and up to five others that might be lower at this concentration, were then relaxed in this cell. A form with less symmetry is taken only if it's lower by about 0.03 eV. In r²SCAN, a dopant whose valence differs from the replaced atom's began with a moment, and unless one is given lost it, or was lower without it. A hybrid's own relaxation, which wasn't run, might trap a carrier that this leaves free.", "known_error": "The search can miss a lower form for a dopant with two or more spare electrons. ", "site": "Ga 4i, beside 6 O", "point_group": "m", "keeps_the_site's_symmetry": true, "dopant's_move_ang": 0.19, "bonds_ang": ["O 2.220", "O 2.243", "O 2.243", "O 2.319", "O 2.364", "O 2.364"], "the_replaced_atom's_bonds_ang": ["O 1.938", "O 1.945", "O 1.945", "O 2.012", "O 2.073", "O 2.073"], "atoms_near_the_dopant_ang": ["Bi 0.000 0.000 0.000", "O 2.212 0.000 0.192", "O -0.552 1.854 1.136", "O -0.552 -1.854 1.136", "O -2.107 0.000 -0.970", "O 0.087 -1.687 -1.654", "O 0.087 1.687 -1.654", "O 1.040 0.000 2.895", "Ga -0.043 3.140 -0.202", "Ga -0.043 -3.140 -0.202", "Ga 0.077 1.591 2.834", "Ga 0.077 -1.591 2.834", "Ga -1.804 -1.544 -2.311", "Ga -1.804 1.544 -2.311", "Ga -3.362 0.000 0.412", "Ga 3.029 -1.589 0.476", "Ga 3.029 1.589 0.476", "O -2.783 0.000 2.168", "O 2.418 0.000 -2.577", "O 1.887 3.025 0.175", "O 1.887 -3.025 0.175", "Ga 1.455 -1.540 -2.906", "Ga 1.455 1.540 -2.906", "O -1.393 0.000 -3.438", "O -1.962 3.077 -0.897", "O -1.962 -3.077 -0.897"]}, "lattice_strain": {"method": "r²SCAN in VASP 6.6.1 (our patched build): the doped cell's stress, less the undoped cell's and corrected for the plane waves' cutoff and the forces left on its atoms, over the host's stiffness. This is the strain that would free the cell, to first order, averaged over the dopant's orientations. It includes the free carriers' own effect. The bands below are at the undoped lattice, and the gap's further change is the undoped host's under this strain, in r²SCAN.", "known_error": "Against measured lattices, for 17 dopants in Si, Ge, diamond, GaAs, GaSb and two oxides, the median error in the strain over the dopants' density was 0.25 Å³, or 9%, with every sign right, which passed our check. In those oxides, Nb's in SrTiO₃ was 1% too large, and Sn's in In₂O₃ 37% too small. It has no layered host.", "mean_linear_strain_percent": 0.36, "by_axis_percent": {"along a": 0.4, "along b": 0.455, "normal to a and b": 0.225}, "linear_strain_over_the_dopants'_density_ang3": 5.68, "gap's_further_change_eV": -0.085}, "bands": {"method": "Each method is a self-consistent run in VASP 6.6.1 (our patched build) on the structure above, with a Gaussian smearing of 0.08 eV and no spin–orbit coupling. Our own script unfolds its orbitals by projecting them on the host's Bloch states. A doped cell's band edge is where most of the weight of the host's edge state has gone, so the dopant's own states may lie in the gap beyond it. Where the dopant splits degenerate states, an edge or valley is the mean of those that fold onto one k-point of the cell. Changes are from the same cell with no dopant, and an edge's own shift is against the mean potential at the cores of the host's atoms beyond the dopant's neighbours. A share on an atom is that of the weight within all the atoms' spheres. Carriers count as free where over half of their orbital (or 35%, if that gives a whole number of them) lies on the host's few states nearest the edge, or nearly all on its nearest dozen, and the edge itself holds some. Two filled orbitals that share one such state evenly count as one. The plane waves reach 430 eV, with the PAW files Bi_d_GW, Ga_d_GW and O_GW. The array folds host states near the conduction edge onto each other, and the dopant's self-consistent potential mixes them. The scattering potential is the root-mean-square matrix element between those that first become nearly level, about 0.92 eV from the edge and 0.56 Å⁻¹ apart, times the cell's volume. Where a second band is nearly level at the same wavevector, the mean includes the element with it too, which may be zero by symmetry. In the Born approximation the rate of scattering between them goes as its square. It isn't a mobility, and says nothing of scattering between other states. It's left out where the dopant mixes them strongly with further levels. Levels are from the doped cell's valence edge, and their ranges are over the k-points that were run. The dopant's own are the states with over a quarter of their weight on it, within the energies that were looked at.", "known_error": "Which of a dopant's carriers are bound, and its own levels, weren't checked against measurements, and one dopant in a cell can't be a mixture of charge states. Mo on 6.25% of In₂O₃'s In sites has no free electrons here in HSE06, though measured Mo-doped films have 2 to 5×10²⁰ cm⁻³. In our tests on F in ZnO and Al in Si, a cutoff of 620 eV with finer grids moved the meta-GGAs' change of gap, Fermi level and mass by at most 1%. For Al in 54 atoms of Si, a finer k-mesh moved HSE06's by 3%, 1% and under 1%. The array's shape matters. For 147 dopants in two shapes of cell, scaled to one concentration, r²SCAN's change of gap differed by a median of 0.012 eV (28% of it), and for one in ten by over 0.04 eV, or more than its own size. ", "r²SCAN, a meta-GGA": {"k_mesh": "3×3×3, through Γ", "spin": "It was run without spin.", "outcome": "It gives no free carriers.", "undoped_gap_eV": 2.964, "gap_change_eV": 0.183, "conduction_edge": {"shift_eV": 0.177, "weight_kept_percent": 85, "on_the_dopant_percent": 2.5, "split_between": [{"shift_eV": -1.79, "weight_percent": 14}, {"shift_eV": 0.177, "weight_percent": 85}]}, "valence_edge": {"shift_eV": -0.005, "weight_kept_percent": 97, "on_the_dopant_percent": 0.1}, "gap_between_the_cell's_filled_and_empty_bands_at_the_k_points_run_eV": 1.89, "conduction_band_at_the_level_that_one_electron_for_each_dopant_would_reach": {"slope_over_the_undoped_band's": 0.96, "with_only_the_seven_nearest_put_down_to_the_array": 0.96, "with_the_array's_own_slowing": 0.92, "weight_kept_percent": 92, "on_the_dopant_percent": 0.9, "mostly_in_its_shell": "s", "on_the_replaced_atom_when_undoped_percent": 0.9}, "scattering_potential_for_electrons_eV_ang3": 110.0, "impurity_bands_in_the_gap": [{"mean_eV": 1.24, "range_eV": [1.18, 1.26], "filled_percent": 100, "on_the_dopant_percent": 27, "on_its_neighbours_percent": 59, "can_hold_electrons": 2}], "dopant's_own_levels": [{"shell": "s", "lies": "in the gap", "mean_eV": 1.24, "range_eV": [1.18, 1.26], "filled_percent": 100, "on_the_dopant_percent": 27}], "energies_looked_at_eV": [-1.2, 6.6], "notes": ["The cell's own gap is narrower than that between these edges, since other states lie between them."]}, "TASK, a meta-GGA made for band gaps": {"k_mesh": "3×3×3, through Γ", "spin": "It was run without spin.", "outcome": "It gives no free carriers.", "undoped_gap_eV": 4.06, "gap_change_eV": 0.142, "conduction_edge": {"shift_eV": 0.139, "weight_kept_percent": 90, "on_the_dopant_percent": 1.2, "split_between": [{"shift_eV": -2.748, "weight_percent": 9}, {"shift_eV": 0.139, "weight_percent": 90}]}, "valence_edge": {"shift_eV": -0.003, "weight_kept_percent": 96, "on_the_dopant_percent": 0.1}, "gap_between_the_cell's_filled_and_empty_bands_at_the_k_points_run_eV": 2.839, "conduction_band_at_the_level_that_one_electron_for_each_dopant_would_reach": {"slope_over_the_undoped_band's": 0.97, "with_only_the_seven_nearest_put_down_to_the_array": 0.96, "with_the_array's_own_slowing": 0.93, "weight_kept_percent": 93, "on_the_dopant_percent": 0.7, "mostly_in_its_shell": "s", "on_the_replaced_atom_when_undoped_percent": 0.9}, "scattering_potential_for_electrons_eV_ang3": 99.0, "impurity_bands_in_the_gap": [{"mean_eV": 1.35, "range_eV": [1.32, 1.36], "filled_percent": 100, "on_the_dopant_percent": 28, "on_its_neighbours_percent": 61, "can_hold_electrons": 2}], "dopant's_own_levels": [{"shell": "s", "lies": "in the gap", "mean_eV": 1.35, "range_eV": [1.32, 1.36], "filled_percent": 100, "on_the_dopant_percent": 28}], "energies_looked_at_eV": [-1.2, 7.7], "notes": ["The cell's own gap is narrower than that between these edges, since other states lie between them."]}, "LAK, a meta-GGA made for gaps and bonding": {"k_mesh": "3×3×3, through Γ", "spin": "It was run without spin.", "outcome": "It gives no free carriers.", "undoped_gap_eV": 3.245, "gap_change_eV": 0.174, "conduction_edge": {"shift_eV": 0.169, "weight_kept_percent": 87, "on_the_dopant_percent": 2.1, "split_between": [{"shift_eV": -2.037, "weight_percent": 12}, {"shift_eV": 0.169, "weight_percent": 87}]}, "valence_edge": {"shift_eV": -0.005, "weight_kept_percent": 97, "on_the_dopant_percent": 0.1}, "gap_between_the_cell's_filled_and_empty_bands_at_the_k_points_run_eV": 2.138, "conduction_band_at_the_level_that_one_electron_for_each_dopant_would_reach": {"slope_over_the_undoped_band's": 0.97, "with_only_the_seven_nearest_put_down_to_the_array": 0.96, "with_the_array's_own_slowing": 0.92, "weight_kept_percent": 92, "on_the_dopant_percent": 0.9, "mostly_in_its_shell": "s", "on_the_replaced_atom_when_undoped_percent": 0.9}, "scattering_potential_for_electrons_eV_ang3": 110.0, "impurity_bands_in_the_gap": [{"mean_eV": 1.27, "range_eV": [1.21, 1.28], "filled_percent": 100, "on_the_dopant_percent": 28, "on_its_neighbours_percent": 60, "can_hold_electrons": 2}], "dopant's_own_levels": [{"shell": "s", "lies": "in the gap", "mean_eV": 1.27, "range_eV": [1.21, 1.28], "filled_percent": 100, "on_the_dopant_percent": 28}], "energies_looked_at_eV": [-1.2, 6.9], "notes": ["The cell's own gap is narrower than that between these edges, since other states lie between them."]}, "no_result": {"HSE06": "It wasn't run in this cell."}, "agreement": "The methods agree on the number of free carriers. At the undoped lattice the gap widens in r²SCAN, TASK and LAK."}, "run_times": ["PBEsol relaxation of a doped cell in VASP, 24 runs (30 to 60 atoms): 43 to 536 s each on 8 vCPUs (AMD EPYC, Intel Xeon).", "r²SCAN relaxation of a doped cell in VASP, 11 runs (30 to 150 atoms): 689 to 8,830 s each on 32 vCPUs (AMD EPYC, Intel Xeon).", "r²SCAN relaxation of a doped cell in VASP, 2 runs (30 atoms): 1,186 to 2,745 s each on 16 vCPUs (AMD EPYC, Intel Xeon).", "r²SCAN bands of the doped cell in VASP (150 atoms): 3,027 s on 32 vCPUs (AMD EPYC).", "r²SCAN bands of the undoped cell in VASP (150 atoms): 3,555 s on 32 vCPUs (AMD EPYC).", "TASK bands of the doped cell in VASP (150 atoms): 3,613 s on 32 vCPUs (AMD EPYC).", "TASK bands of the undoped cell in VASP (150 atoms): 3,076 s on 32 vCPUs (Intel Xeon).", "LAK bands of the doped cell in VASP (150 atoms): 3,483 s on 32 vCPUs (AMD EPYC).", "LAK bands of the undoped cell in VASP (150 atoms): 3,774 s on 32 vCPUs (AMD EPYC).", "r²SCAN stress of the doped cell in VASP (150 atoms): 3,784 s on 32 vCPUs (AMD EPYC).", "r²SCAN stress of the undoped cell in VASP (150 atoms): 4,655 s on 32 vCPUs (AMD EPYC)."]}